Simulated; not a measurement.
{"formula": "Ag5F7", "space_group": "P-1", "property": "a calculation that gave no result", "of": {"calculation": "a fit to the energies of spin orders", "settings": {"transition": "Néel"}}, "method": {"name": "a fit to the energies of spin orders, for the crystal as relaxed in r²SCAN", "program": "The DFT code for the ground state"}, "notes": ["Those differ slightly, which adds to the error of any difference between the runs, and can by itself fail a check.", "The remaining notes are on the crystal's structure and ground state.", "r²SCAN can choose the wrong magnetic order, or give one to a crystal that really has none."], "caution": "The crystal's structure or ground state is in some doubt; see the notes after the results.", "structure": {"cell": {"a": 3.348, "b": 5.68, "c": 9.579, "alpha": 104.77, "beta": 92.27, "gamma": 100.23}, "sites": [["Ag", "1a", 0, 0, 0], ["Ag", "2i", 0.14, 0.2248, 0.417], ["Ag", "2i", 0.3426, 0.5983, 0.1935], ["F", "1f", 0.5, 0, 0.5], ["F", "2i", -0.0376, 0.9387, 0.2097], ["F", "2i", 0.209, 0.4997, 0.6362], ["F", "2i", 0.2943, 0.6917, 0.9497]], "relaxed_in": "r²SCAN", "starting_structure": "a calculated one from the Alexandria database"}, "ground_state": {"method": "r²SCAN", "program": "dft", "energy_above_hull_meV_per_atom": 2, "magnetic_order": "antiferromagnetic"}, "notes_on_the_results": {"notes": ["The calculation in r²SCAN gave no ordering temperature. The couplings were to be fitted to the energies of collinear orders. 17 runs were made, in cells of up to 24 atoms, of which 4 are left out, for moments that changed their sizes or directions. The k-meshes have 56 to 60 points. That leaves too few to fix the couplings, so there are no values. Spins that turn over or change size with their order don't follow a Heisenberg model.", "The remaining notes are on the crystal's structure and ground state.", "Without a U, the gap in r²SCAN of a compound with moments on an open d shell can be several times too narrow."]}, "run_times": {"this_calculation": ["r²SCAN single point, 16 runs (24 atoms, spin-polarised): from 16 s to 36 s (both of those: 60 k-points) on 16 vCPUs (AMD EPYC), summing to 6.1 min.", "r²SCAN single point (24 atoms, 60 k-points, spin-polarised): 31 s on 16 vCPUs (AMD EPYC).", "Together these used 1.8 vCPU-hours."]}}